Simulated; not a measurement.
{"material": "amorphous SiO₂/largely crystalline HfO₂ with an oxide layer of 75% Nb and 25% Y", "family": "dipole layers between amorphous silica and largely crystalline hafnia", "design": {"dopant": "Y", "codopant": "Nb", "share": 75}, "added_cations_1e14_per_cm2": {"Nb": 5.44, "Y": 1.81}, "method": "Learned potentials made this structure. NEP89 quenched the two films, and PET-MAD relaxed them, and then, with every mass set to 25 u, melted the middle of the stack at 5000 K, held it at 3200 K for 4.5 ps, cooled it to 1400 K in 9 ps and then to 100 K, and relaxed it. r²SCAN at 500 eV (PAW, Γ point, dipole correction) then relaxed it for up to 12 steps, towards 0.12 eV/Å. Atoms tagged 0 stayed where the potentials put them, and those tagged 2 moved as one body. The undoped stacks' and crystalline oxides' values were calculated beforehand in the DFT code, with the same PAW files. A threshold shift is the vacuum step of a blank, which is the same stack with a layer of HfO₂, less this stack's.", "check_against_measurements": "This method missed its check: for six elements, differences between mean shifts were 0.32 V off, where 0.25 was allowed and predicting no change gives 0.44. That supports a large change's direction, and not its size. The other quantities are unchecked. No measured shift was compared for Nb. Measured with Y alone, in other stacks: −0.14 V for 0.1 nm of its oxide, and −0.22 V for 0.7 nm (Zheng et al., IEEE Transactions on Electron Devices, 2022).", "limits": "There is no silicon channel, gate metal or fixed charge, and the layer was put at the interface by hand. The potentials have no explicit long-range electrostatics. PET-MAD's energies favour large dipoles more than r²SCAN's do, so it probably exaggerates differences between layers. The slab's free faces can set its gap. The melt's height is fixed by an assumed volume for each oxide, which the added thickness mostly repeats.", "note": "This is one small glass. Its step scatters from glass to glass by 0.6 to 1.2 V, depending on the layer, so only the mean of many is a prediction. A state's shares are as the DFT code divides it among the atoms, and another division would give other shares.", "zero_of_the_shifts": "The blank only adds HfO₂ to HfO₂, which should shift nothing, yet its vacuum step lies 0.26 ± 0.05 V from that of the stack with no layer, for an unknown cause. So the zero of these shifts is unsure by about that much, and those from the blank were mostly more negative than the measured ones. This layer's mean shift is negative from the blank and positive from the stack with no layer, so the calculation doesn't show which way it moves a threshold.", "threshold_shift_of_all_cells_V": {"mean": -0.268, "standard_error": 0.062, "cells": 126, "mean_from_the_stack_with_no_layer": 0.007}, "r2SCAN": {"vacuum_step_hafnia_less_silica_eV": -0.308, "slab_gap_eV": 3.035, "highest_filled_state_shares": {"Si": 0.0, "O": 0.95, "Hf": 0.05, "Nb": 0.0, "Y": 0.0}, "lowest_empty_state_shares": {"Si": 0.01, "O": 0.33, "Hf": 0.04, "Nb": 0.61, "Y": 0.0}, "threshold_shift_V": -1.22, "largest_force_left_eV_per_angstrom": 0.101, "dopants": {"Nb": {"effective_coordination_number": 4.76, "oxygen_bond_angstrom": 1.919, "share_of_its_oxygens_on_Si": 0.27, "share_of_its_oxygens_on_Hf": 0.62}, "Y": {"effective_coordination_number": 4.71, "oxygen_bond_angstrom": 2.231, "share_of_its_oxygens_on_Si": 0.6, "share_of_its_oxygens_on_Hf": 0.4}}, "Si_O_Si_bridges": 38, "oxygens_on_one_Si": 20, "O_O_bonds": 0}, "structure_from_the_learned_potentials": {"cell_angstrom": [10.5, 10.5, 30.0], "elements": "Si O O O O O O O O O Si O Si O O Si Si Si O O O O Si O O O O O Si O O Si O O O Si Si O O O O O O O O Si O Si O O Si Si Si O Si Si Si Si O O Si O O Si O O O Si O O Si O O O Hf Hf Hf O O Hf Hf O O O O Hf O O O Hf O O Hf O O O Hf O O Hf Hf Hf O Hf O O O O Hf O Hf O O O Hf Hf O O O O Hf O Hf O Hf O O O O Hf O O O O O O O Hf O O O O Hf Hf O O O O O O Nb O O O O O O O Y Nb O Nb O O Nb Nb Y Nb O O", "tags": "10111111100010110000100100100100111111000100100010111111100011001100011121121111111122221112121212122121122122222111212221212212122211211121122211111111111111111111111111", "positions_angstrom": [[4.908, 4.052, 14.014], [1.604, 3.578, 8.794], [8.85, 1.479, 10.07], [8.987, 2.941, 11.94], [4.98, 2.784, 15.077], [8.188, 9.581, 9.872], [9.15, 8.202, 11.99], [5.611, 3.442, 12.711], [5.083, 0.352, 10.848], [5.848, 6.997, 9.157], [1.526, 3.075, 7.261], [8.261, 9.441, 5.53], [9.869, 1.68, 11.376], [1.726, 1.472, 7.196], [0.151, 8.74, 10.039], [2.163, 4.839, 12.689], [8.939, 3.014, 6.176], [4.393, 4.19, 7.203], [9.164, 0.213, 7.653], [5.529, 4.785, 6.145], [0.805, 1.954, 10.713], [5.599, 0.946, 6.359], [9.341, 0.075, 6.035], [2.541, 10.094, 10.223], [7.541, 5.536, 7.714], [2.897, 3.779, 6.598], [0.913, 6.254, 20.964], [0.413, 10.182, 5.774], [8.28, 0.438, 8.974], [2.24, 6.447, 12.352], [4.138, 5.215, 8.436], [7.196, 8.347, 6.162], [2.305, 3.928, 11.348], [8.342, 5.638, 13.121], [4.018, 8.454, 11.982], [10.216, 0.623, 14.197], [1.657, 8.925, 9.538], [3.373, 4.501, 13.721], [1.435, 9.415, 8.014], [3.192, 10.084, 6.125], [8.231, 4.339, 5.473], [5.744, 5.359, 14.583], [5.116, 2.912, 7.899], [6.744, 0.899, 8.688], [8.538, 6.976, 9.793], [7.1, 5.345, 6.155], [7.702, 2.66, 7.2], [7.386, 6.855, 8.658], [2.086, 7.832, 16.22], [7.171, 6.848, 5.474], [2.047, 2.844, 10.175], [5.161, 5.566, 9.676], [6.115, 6.379, 15.776], [3.738, 9.252, 17.387], [3.888, 0.355, 9.751], [9.135, 8.371, 10.399], [3.492, 7.671, 17.069], [1.708, 10.411, 6.757], [7.702, 8.119, 7.692], [9.097, 1.572, 5.384], [2.153, 3.961, 17.838], [0.956, 4.46, 18.943], [4.488, 10.1, 8.354], [6.295, 1.896, 7.497], [2.474, 7.582, 9.932], [10.092, 0.538, 12.514], [5.653, 8.899, 6.18], [4.717, 10.113, 6.745], [10.487, 3.394, 6.687], [3.355, 1.926, 9.795], [3.27, 7.182, 11.31], [4.315, 6.002, 10.977], [4.654, 6.018, 24.615], [8.727, 9.599, 20.841], [4.892, 5.843, 19.393], [6.093, 9.522, 23.089], [10.49, 2.253, 18.942], [10.016, 9.228, 17.188], [1.528, 2.487, 17.621], [7.756, 0.854, 20.432], [2.523, 7.69, 20.504], [1.066, 7.792, 18.945], [3.633, 9.346, 20.225], [6.341, 2.478, 21.01], [2.212, 6.02, 24.564], [0.842, 2.521, 23.083], [9.905, 9.52, 24.615], [4.978, 0.771, 22.797], [9.126, 7.547, 19.579], [5.223, 9.77, 18.854], [9.764, 7.613, 14.636], [10.227, 7.771, 22.801], [8.066, 9.342, 16.355], [4.979, 7.77, 22.802], [3.338, 6.845, 18.458], [10.228, 4.271, 22.799], [10.156, 9.388, 19.412], [2.212, 2.521, 24.557], [3.751, 2.254, 20.907], [8.758, 4.269, 24.192], [6.096, 2.52, 23.094], [7.551, 4.139, 20.561], [9.905, 6.02, 24.615], [7.343, 7.998, 20.427], [1.1, 9.486, 20.947], [4.978, 4.269, 22.801], [2.254, 0.768, 22.602], [1.254, 0.135, 18.627], [0.844, 6.021, 23.089], [2.212, 9.524, 24.562], [3.506, 4.268, 24.19], [7.463, 2.523, 24.571], [7.506, 4.266, 22.608], [6.226, 9.686, 20.83], [1.409, 9.726, 16.754], [9.301, 3.758, 13.782], [7.506, 0.776, 22.608], [0.996, 2.031, 20.651], [7.505, 7.77, 22.607], [4.653, 9.52, 24.613], [3.506, 0.769, 24.187], [9.232, 0.671, 18.947], [6.092, 6.019, 23.091], [6.176, 4.379, 10.032], [3.507, 7.769, 24.191], [7.463, 9.524, 24.562], [10.086, 6.185, 17.348], [2.256, 4.272, 22.603], [9.324, 4.881, 15.467], [8.758, 7.77, 24.191], [9.906, 2.519, 24.612], [10.227, 0.77, 22.797], [6.263, 1.092, 18.996], [6.666, 0.294, 15.966], [4.654, 2.518, 24.616], [6.047, 4.111, 19.195], [6.744, 0.845, 12.764], [2.446, 0.636, 20.4], [7.463, 6.021, 24.564], [8.865, 2.646, 20.42], [10.328, 2.214, 14.422], [2.256, 7.77, 22.607], [0.843, 9.52, 23.087], [8.759, 0.77, 24.192], [4.727, 7.026, 16.267], [7.244, 9.266, 18.179], [4.745, 10.469, 14.03], [7.207, 7.582, 15.427], [8.929, 10.369, 14.818], [3.781, 6.181, 20.891], [4.833, 2.464, 19.494], [6.684, 8.467, 12.967], [2.136, 4.927, 16.578], [7.681, 2.75, 14.571], [0.746, 4.719, 13.494], [3.843, 0.978, 18.78], [6.84, 5.518, 16.974], [6.599, 6.039, 20.899], [0.786, 6.105, 15.408], [8.359, 7.405, 13.493], [5.699, 7.676, 19.176], [5.396, 9.734, 12.54], [3.646, 3.947, 18.597], [9.037, 3.148, 17.607], [0.034, 6.167, 19.312], [8.657, 4.858, 17.206], [6.654, 2.598, 11.15], [6.334, 1.484, 14.564], [1.012, 10.482, 15.01], [8.813, 5.13, 19.286]]}, "structure_after_r2SCAN": {"cell_angstrom": [10.5, 10.5, 30.0], "elements": "Si O O O O O O O O O Si O Si O O Si Si Si O O O O Si O O O O O Si O O Si O O O Si Si O O O O O O O O Si O Si O O Si Si Si O Si Si Si Si O O Si O O Si O O O Si O O Si O O O Hf Hf Hf O O Hf Hf O O O O Hf O O O Hf O O Hf O O O Hf O O Hf Hf Hf O Hf O O O O Hf O Hf O O O Hf Hf O O O O Hf O Hf O Hf O O O O Hf O O O O O O O Hf O O O O Hf Hf O O O O O O Nb O O O O O O O Y Nb O Nb O O Nb Nb Y Nb O O", "tags": "10111111100010110000100100100100111111000100100010111111100011001100011121121111111122221112121212122121122122222111212221212212122211211121122211111111111111111111111111", "positions_angstrom": [[4.727, 4.15, 13.982], [1.604, 3.578, 8.794], [8.869, 1.506, 10.018], [8.898, 2.99, 11.897], [4.838, 2.939, 15.095], [8.182, 9.59, 9.877], [9.07, 8.204, 12.005], [5.413, 3.466, 12.701], [5.04, 0.392, 10.817], [5.848, 6.997, 9.157], [1.526, 3.075, 7.261], [8.261, 9.441, 5.53], [9.807, 1.735, 11.361], [1.726, 1.472, 7.196], [0.142, 8.75, 10.078], [2.022, 4.916, 12.653], [8.939, 3.014, 6.176], [4.393, 4.19, 7.203], [9.164, 0.213, 7.653], [5.529, 4.785, 6.145], [0.776, 2.004, 10.764], [5.599, 0.946, 6.359], [9.341, 0.075, 6.035], [2.503, 10.134, 10.206], [7.541, 5.536, 7.714], [2.897, 3.779, 6.598], [0.593, 6.451, 20.892], [0.413, 10.182, 5.774], [8.28, 0.438, 8.974], [2.156, 6.515, 12.302], [4.138, 5.215, 8.436], [7.196, 8.347, 6.162], [2.249, 4.004, 11.322], [8.152, 5.706, 13.124], [3.924, 8.523, 11.98], [10.014, 0.69, 14.164], [1.633, 8.947, 9.541], [3.181, 4.553, 13.72], [1.435, 9.415, 8.014], [3.192, 10.084, 6.125], [8.231, 4.339, 5.473], [5.506, 5.516, 14.476], [5.116, 2.912, 7.899], [6.744, 0.899, 8.688], [8.547, 6.984, 9.781], [7.1, 5.345, 6.155], [7.702, 2.66, 7.2], [7.386, 6.855, 8.658], [1.832, 7.964, 16.158], [7.171, 6.848, 5.474], [2.011, 2.873, 10.194], [5.131, 5.597, 9.687], [5.853, 6.502, 15.71], [3.468, 9.38, 17.343], [3.85, 0.386, 9.725], [9.118, 8.379, 10.419], [3.225, 7.798, 17.016], [1.708, 10.411, 6.757], [7.702, 8.119, 7.692], [9.097, 1.572, 5.384], [1.854, 4.133, 17.819], [0.638, 4.636, 18.892], [4.488, 10.1, 8.354], [6.295, 1.896, 7.497], [2.474, 7.611, 9.89], [9.963, 0.573, 12.485], [5.653, 8.899, 6.18], [4.717, 10.113, 6.745], [10.487, 3.394, 6.687], [3.318, 1.956, 9.802], [3.226, 7.232, 11.298], [4.289, 6.066, 10.979], [4.333, 6.216, 24.56], [8.4, 9.776, 20.797], [4.574, 6.019, 19.367], [5.771, 9.719, 23.033], [10.198, 2.418, 18.903], [9.726, 9.404, 17.168], [1.242, 2.659, 17.589], [7.453, 1.046, 20.387], [2.209, 7.879, 20.465], [0.783, 8.002, 18.871], [3.316, 9.532, 20.177], [6.032, 2.678, 20.949], [1.891, 6.218, 24.509], [0.521, 2.718, 23.028], [9.583, 9.718, 24.56], [4.657, 0.969, 22.742], [8.825, 7.717, 19.555], [4.926, 9.947, 18.819], [9.466, 7.726, 14.711], [9.906, 7.968, 22.745], [7.82, 9.468, 16.32], [4.658, 7.967, 22.747], [3.032, 6.992, 18.407], [9.907, 4.469, 22.744], [9.842, 9.573, 19.385], [1.891, 2.719, 24.501], [3.456, 2.436, 20.862], [8.437, 4.467, 24.137], [5.774, 2.718, 23.038], [7.249, 4.332, 20.501], [9.583, 6.218, 24.56], [7.028, 8.178, 20.373], [0.781, 9.676, 20.901], [4.657, 4.467, 22.746], [1.932, 0.966, 22.546], [0.955, 0.323, 18.593], [0.522, 6.219, 23.034], [1.891, 9.722, 24.507], [3.185, 4.466, 24.134], [7.142, 2.721, 24.516], [7.185, 4.464, 22.553], [5.91, 9.874, 20.768], [1.141, 9.842, 16.765], [9.166, 3.843, 13.754], [7.184, 0.974, 22.553], [0.693, 2.216, 20.605], [7.184, 7.968, 22.552], [4.332, 9.717, 24.557], [3.185, 0.966, 24.132], [8.93, 0.841, 18.919], [5.771, 6.217, 23.036], [6.139, 4.416, 10.058], [3.186, 7.966, 24.135], [7.142, 9.722, 24.507], [9.809, 6.369, 17.28], [1.935, 4.47, 22.548], [9.219, 4.908, 15.459], [8.436, 7.968, 24.136], [9.585, 2.717, 24.557], [9.906, 0.968, 22.742], [5.972, 1.272, 18.944], [6.476, 0.482, 15.961], [4.332, 2.716, 24.56], [5.752, 4.297, 19.132], [6.619, 0.922, 12.753], [2.149, 0.826, 20.353], [7.142, 6.219, 24.509], [8.556, 2.834, 20.36], [10.168, 2.282, 14.37], [1.934, 7.968, 22.551], [0.522, 9.718, 23.032], [8.437, 0.968, 24.136], [4.458, 7.12, 16.229], [6.963, 9.403, 18.125], [4.591, 10.61, 13.993], [6.914, 7.726, 15.378], [8.693, 10.47, 14.749], [3.482, 6.39, 20.864], [4.54, 2.642, 19.45], [6.564, 8.571, 12.916], [1.879, 5.084, 16.546], [7.518, 2.864, 14.476], [0.581, 4.827, 13.405], [3.546, 1.155, 18.726], [6.605, 5.609, 16.857], [6.298, 6.225, 20.839], [0.569, 6.239, 15.36], [8.157, 7.479, 13.48], [5.382, 7.857, 19.126], [5.273, 9.84, 12.528], [3.335, 4.13, 18.587], [8.704, 3.26, 17.572], [-0.268, 6.374, 19.225], [8.409, 4.976, 17.155], [6.595, 2.657, 11.194], [6.15, 1.616, 14.538], [0.784, 10.537, 14.992], [8.522, 5.297, 19.197]]}, "run_times": ["melt and quench of 2 cells with the learned potential PET-MAD, 64 runs (170 atoms): 3,307 to 7,091 s each on 4 vCPUs (AMD EPYC, Intel Xeon).", "r²SCAN relaxation, 127 runs (170 atoms): 112 to 1,051 s each on 16 vCPUs (AMD EPYC, Intel Xeon).", "HSE06 single point, 4 runs (170 atoms): 429 to 949 s each on 16 vCPUs (AMD EPYC, Intel Xeon)."]}